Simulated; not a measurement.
{"formula": "RhBi", "space_group": "P6_3/mmc", "property": "orbital make-up of the electronic states", "method": {"name": "r²SCAN, with Löwdin's projections of the states", "program": "our DFT code", "known_error": "In our tests on 61 crystals, our DFT code and VASP agreed within 0.05 eV on a centre and 1 point on a share nine times in ten, but another choice of orbitals often changes a share by 10 to 60% of itself, and typically moves a centre by 0.1 eV, or by 0.3 for an early metal's d and 0.7 for a metal's p."}, "notes": ["Our DFT code projects the states on free atoms' orbitals, made orthogonal by Löwdin's method, and our own script averages over energy, so counts and shares are approximate.", "A shell's centre is the mean energy of the middle 80% of its filled states, over all its element's atoms, and its marks are the means around their 10% and 90% points. Its count includes its share of the bonds, so a formally empty shell has one too.", "Energies are from the Fermi level, and states are counted down to −12 eV, or −17 for Bi 6s and Bi 6p. A shell may have gaps between its marks, so its centre is a mean and needn't be a level. Weight in a distant band can pull a mark far out, and the centre too.", "Densities of states are of both spins, and are converged to about 5%, except beside narrow peaks and in dips. Those at the Fermi level are averaged over about 0.1 eV, so beside a steep edge they take in its tail.", "The rest of the states lies in shells that aren't named, such as most elements' outer s, or in no orbital, as between the atoms. Most metals' empty p shells aren't projected on, so their neighbours' counts and shares take in part of that weight.", "These states are calculated without spin–orbit coupling, which would split Bi 6p."], "structure": {"cell": {"a": 4.13, "c": 5.691}, "sites": [["Rh", "2a", 0, 0, 0], ["Bi", "2c", "1/3", "2/3", 0.25]], "relaxed_in": "r²SCAN", "starting_structure": "a measured one from the Crystallography Open Database"}, "values": {"filled_shells": {"Rh 4d": {"electrons_per_atom": 8.5, "centre_eV": -2.44, "lower_mark_eV": -4.4, "upper_mark_eV": -1.0}, "Bi 6s": {"electrons_per_atom": 1.7, "centre_eV": -11.5, "lower_mark_eV": -12.4, "upper_mark_eV": -7.5}, "Bi 6p": {"electrons_per_atom": 3.1, "centre_eV": -3.68, "lower_mark_eV": -5.5, "upper_mark_eV": -1.1}}, "states_at_the_fermi_level_per_eV_per_atom": 0.59, "mean_states_per_eV_per_atom_in_ranges_from_the_fermi_level": {"−1.5 to 0 eV": 0.84, "−0.3 to 0 eV": 0.55, "0 to 0.3 eV": 0.59, "0 to 1.5 eV": 0.53}, "shares_at_the_fermi_level_percent": {"Rh 4d": 54, "Bi 6p": 34, "Bi 6s": 6, "the rest": 6}, "states_at_the_fermi_level_per_eV_per_atom_of_its_element": {"Rh 4d": 0.63, "Bi 6s": 0.075, "Bi 6p": 0.41}}, "ground_state": {"method": "r²SCAN", "program": "our DFT code", "energy_above_hull_meV_per_atom": 0, "magnetic_order": "none"}, "notes_on_the_results": {"notes": ["Within 1.5 eV of the Fermi level the density of states, per eV and atom and averaged over about 0.1 eV, is highest (1.85) at −1.25 eV. Within 1.5 eV of the Fermi level it is lowest (0.40) at the upper end of that range."]}, "run_times": {"this_property": ["Our DFT code, r²SCAN single point with density of states (4 atoms, 600 k-points, 3,888-point k-mesh for the density of states): 19 s on 4 vCPUs (Intel Xeon)."]}}